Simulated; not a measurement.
{"subject": "Segregation of Br to the coincidence interface of Cu(111) with bcc Ta(110)", "series": ["Guests at the coincidence interface of Cu(111) with bcc Ta(110), in which the guest changes", "Br at the interfaces of Cu (fcc), in which the other material or the faces that meet changes"], "method": "Plane-wave PAW r²SCAN, at a cutoff of 450 eV, with no spin–orbit coupling, zero-point energy or entropy. The periodic cell has 138 sites and one guest for every 0.78 nm² of the interface, 8.8 Å from its images. Its size is fixed, and its second interface, whose atoms are held, is 14.7 Å away across the Cu. The learned potential PET-MAD proposed forms at the interface from 43 starts. r²SCAN relaxed 7 of those forms, mostly the likeliest to be lowest. The perfect crystal, in a cell of 108 sites, was searched likewise. The starts had the guest both on sites and in holes, and an atom that it replaces goes to the perfect crystal. A guest beside a vacancy wasn't tried, and a large one may lie lower there. Nor was it tried on the sites of the Ta or inside that, where it may lie lower. Relaxations ran to 0.015 eV/Å, looser than the program's default, on 5 k-points with a Gaussian smearing of 0.25 eV. Each energy is a single point on 31 k-points, at a smearing of 0.15 eV, with a search for lower electronic states, extrapolated to no smearing. In those the program solves a few k-points and interpolates to the rest, which isn't its default, and the search's trials take a coarser mesh. The other cells' meshes are about as dense. The other methods are such single points on r²SCAN's lowest structures, scaled to their own volume of Cu: PBEsol (360 eV, lengths × 0.9964) and RPBE (360 eV, lengths × 1.0269). Neighbours are an element's atoms up to 1.25 times as far as its nearest. A segregation energy is a form's energy less that of the guest's lowest form in the perfect crystal, so a negative one means that the interface binds it. Whether the guest would dissolve or precipitate isn't tested.", "known_errors": "In our tests on 6 cases at interfaces, twice the area moved the lowest segregation energy by 0.04 eV on average (8% of the mean size, and at most 0.11 eV), and the change in the work of separation by 0.07 eV on average (8% of the mean size, and at most 0.18 eV). Harder searches on other potentials found a form over 0.05 eV lower, in the bulk or at the interface, in none of 20 random cases, and on the faces in 4 of 20. None of those tests had a compound wire or SiO2. ", "lab_check": "Too few measurements could be compared to pass or fail our segregation energies at interfaces. Against the only one, a loosely measured enthalpy at Al's interface with Al₂O₃, r²SCAN bound the guest too weakly, by 57% of the measured size.", "clean_interface": {"method": "r²SCAN", "surface_cells_of_wire_and_partner": [14, 10], "angle_between_their_shortest_lattice_vectors_deg": 10.2, "wire_strain_percent": 0, "partner_principal_strains_percent": [3.1, -2.7], "wire_thickness_A": 14.7, "partner_thickness_A": 9.2, "wire_atoms_in_a_full_layer": 14, "wire_atoms_added_at_the_interface": 0, "wires_outer_layers": [{"atoms": 14, "spacing_from_the_partners_first_layer_A": 2.31}], "pairs_across_the_interface": {"Cu-Ta": {"shortest_A": 2.53, "within_3.62_A": {"pairs_per_nm2": 58.1, "mean_A": 2.99}}}, "work_of_separation_J_m2": 3.49, "work_of_parting_one_layer_within_the_wire_J_m2": 3.08, "found_by": "learned potentials' searches over translations and the number of the wire's atoms, with the lowest forms relaxed in r²SCAN. The orientation and termination were chosen, and the interface was kept sharp."}, "in_the_perfect_crystal": [{"form": "in place of Cu", "r²SCAN": {"site_without_the_guest": {"neighbours": "12 Cu at a mean 2.53 Å", "Voronoi_volume_A3": 11.4}, "guest_to_neighbours_A": {"Cu": [2.64, 2.64, 2.64, 2.64, 2.64, 2.64, 2.64, 2.64, 2.64, 2.64, 2.64, 2.64]}, "guest_Voronoi_volume_A3": 13.0, "largest_move_of_the_host_A": 0.11, "guest_Bader_charge_e": -0.46}}], "at_the_interface": [{"form": "in place of Cu, 1.0 Å from the plane (the roomiest site)", "such_places_per_nm2": 1.29, "r²SCAN": {"site_without_the_guest": {"neighbours": "9 Cu at a mean 2.60 Å and 4 Ta at a mean 2.98 Å", "Voronoi_volume_A3": 13.2}, "guest_off_that_site_A": 0.48, "guest_to_neighbours_A": {"Cu": [2.45, 2.46, 2.77, 2.9, 2.92, 2.94], "Ta": [2.51, 2.7, 2.86, 2.99]}, "guest_Voronoi_volume_A3": 15.0, "largest_move_of_the_host_A": 0.21, "guest_Bader_charge_e": -0.66, "segregation_energy_eV": -0.79}}, {"form": "in place of Cu, 1.0 Å from the plane", "such_places_per_nm2": 1.29, "r²SCAN": {"site_without_the_guest": {"neighbours": "9 Cu at a mean 2.60 Å and 4 Ta at a mean 2.97 Å", "Voronoi_volume_A3": 13.2}, "guest_off_that_site_A": 0.47, "guest_to_neighbours_A": {"Cu": [2.47, 2.48, 2.81, 2.86, 2.89, 2.89], "Ta": [2.51, 2.67, 2.89, 2.93]}, "guest_Voronoi_volume_A3": 15.0, "largest_move_of_the_host_A": 0.19, "guest_Bader_charge_e": -0.67, "segregation_energy_eV": -0.79}}, {"form": "in place of Cu, 1.1 Å from the plane", "such_places_per_nm2": 1.29, "r²SCAN": {"site_without_the_guest": {"neighbours": "9 Cu at a mean 2.56 Å and 3 Ta at a mean 2.91 Å", "Voronoi_volume_A3": 13.0}, "guest_off_that_site_A": 0.54, "guest_to_neighbours_A": {"Cu": [2.4, 2.48, 2.71, 2.85, 2.9], "Ta": [2.52, 2.71, 2.75]}, "guest_Voronoi_volume_A3": 15.0, "largest_move_of_the_host_A": 0.28, "guest_Bader_charge_e": -0.66, "segregation_energy_eV": -0.76}}, {"form": "in place of Cu, 1.1 Å from the plane", "such_places_per_nm2": 1.29, "r²SCAN": {"site_without_the_guest": {"neighbours": "9 Cu at a mean 2.57 Å and 3 Ta at a mean 2.89 Å", "Voronoi_volume_A3": 13.1}, "guest_off_that_site_A": 0.54, "guest_to_neighbours_A": {"Cu": [2.43, 2.49, 2.77, 2.8, 2.89, 2.98], "Ta": [2.52, 2.71, 2.73]}, "guest_Voronoi_volume_A3": 15.1, "largest_move_of_the_host_A": 0.29, "guest_Bader_charge_e": -0.66, "segregation_energy_eV": -0.74}}, {"form": "in place of Cu, 1.0 Å from the plane", "such_places_per_nm2": 1.29, "r²SCAN": {"site_without_the_guest": {"neighbours": "9 Cu at a mean 2.58 Å and 3 Ta at a mean 2.84 Å", "Voronoi_volume_A3": 13.0}, "guest_off_that_site_A": 0.52, "guest_to_neighbours_A": {"Cu": [2.45, 2.53, 2.7, 2.87, 2.88, 2.98], "Ta": [2.53, 2.7, 2.78, 3.07]}, "guest_Voronoi_volume_A3": 14.9, "largest_move_of_the_host_A": 0.33, "guest_Bader_charge_e": -0.66, "segregation_energy_eV": -0.72}}, {"form": "in place of Cu, 1.0 Å from the plane", "such_places_per_nm2": 1.29, "r²SCAN": {"site_without_the_guest": {"neighbours": "9 Cu at a mean 2.58 Å and 3 Ta at a mean 2.84 Å", "Voronoi_volume_A3": 12.9}, "guest_off_that_site_A": 0.5, "guest_to_neighbours_A": {"Cu": [2.45, 2.53, 2.69, 2.84, 2.88, 2.94], "Ta": [2.54, 2.69, 2.75, 3.11]}, "guest_Voronoi_volume_A3": 14.8, "largest_move_of_the_host_A": 0.28, "guest_Bader_charge_e": -0.66, "segregation_energy_eV": -0.71}}, {"form": "in place of Cu, 3.4 Å from the plane (the tightest site)", "such_places_per_nm2": 1.29, "r²SCAN": {"site_without_the_guest": {"neighbours": "12 Cu at a mean 2.52 Å", "Voronoi_volume_A3": 11.2}, "guest_to_neighbours_A": {"Cu": [2.55, 2.56, 2.57, 2.57, 2.59, 2.61, 2.62, 2.65, 2.66, 2.67, 2.67, 2.74]}, "guest_Voronoi_volume_A3": 12.7, "largest_move_of_the_host_A": 0.14, "guest_Bader_charge_e": -0.47, "segregation_energy_eV": 0.05}}], "lowest_form": {"segregation_energy_eV": {"r²SCAN": -0.79, "PBEsol": -0.75, "RPBE": -0.79}, "agreement": "The methods agree on the sign. In r²SCAN, PBEsol and RPBE the interface binds the guest. They span 0.04 eV, or 5% of the largest."}, "cohesion": {"method": "The cell is parted between its two materials by 13 Å of vacuum, with a dipole correction, and relaxed. The change in the work of separation is the guest's energy on the faces less that in its lowest form at the interface (Rice and Wang's measure), so a positive one strengthens it and a negative one embrittles it. This is ideal brittle parting, with no plasticity, and it matters only as far as the guest gathers there. r²SCAN relaxed 4 of the potential's forms on the faces. The two materials stay joined at the cell's second interface.", "lab_check": "This sort missed its lab check, of the sign of a guest's effect on adhesion. With the guest in the lowest form that counted on either face, r²SCAN (in some cases r²SCAN+rVV10) had the right sign in 12 of 13 cases where it lowers a measured adhesion, and in 6 of 11 where it raises one (3 of 11 before we found values on oxides' faces unsound, and stopped counting them). With the guest kept on the wire's face those were 9 of 13 and 9 of 11. Most of the measurements are loose, and a bare face can be far more reactive than a real one.", "doubts": ["Some of these results are doubtful; see the notes after them."], "with_the_guest_on_the_face_of_the_wire": {"form": "added, 2.0 Å beyond the outermost plane of the face of Cu", "r²SCAN": {"guest_to_neighbours_A": {"Cu": [2.5, 2.5, 2.51]}, "largest_move_of_the_host_A": 0.11, "guest_Bader_charge_e": -0.46, "change_in_work_function_eV": 0.03, "segregation_energy_eV": -4.22}, "change_in_work_of_separation_eV_per_guest": {"r²SCAN": -3.43, "PBEsol": -3.09, "RPBE": -2.92}, "at_this_coverage": {"r²SCAN": {"J_m2": -0.71, "percent_of_the_clean_work": -20.3}}, "agreement": "The methods agree on the sign. In r²SCAN, PBEsol and RPBE it lowers the work of this parting, which isn't the easiest. They span 0.51 eV, or 15% of the largest."}, "with_the_guest_on_the_face_of_the_other_material": {"form": "added, 2.0 Å beyond the outermost plane of the face of Ta", "r²SCAN": {"guest_to_neighbours_A": {"Ta": [2.68, 2.68, 3.04, 3.04]}, "largest_move_of_the_host_A": 0.12, "guest_Bader_charge_e": -0.65, "change_in_work_function_eV": -0.29, "segregation_energy_eV": -5.48}, "change_in_work_of_separation_eV_per_guest": {"r²SCAN": -4.69, "PBEsol": -4.34, "RPBE": -4.12}, "at_this_coverage": {"r²SCAN": {"J_m2": -0.97, "percent_of_the_clean_work": -27.8}}, "agreement": "The methods agree on the sign. In r²SCAN, PBEsol and RPBE it lowers the work of separation of the interface. They span 0.57 eV, or 12% of the largest."}, "notes_on_the_results": {"doubts": ["The clean Cu parts more easily within itself, so this isn't where the joint would break, and its own atoms may also gain by staying on the other face."]}}, "structure": {"about": "The lowest form at the interface, relaxed in r²SCAN, in Å, from the guest outwards. The interface is normal to z.", "cell": [[7.585, 4.379, 0.0], [-2.528, 8.758, 0.0], [0.913, 1.747, 23.986]], "atoms": "Br 0.00 0.00 0.00; Cu -2.32 0.46 -0.66; Cu -1.10 -2.16 -0.39; Ta 1.56 0.58 1.89; Ta -1.93 -0.42 1.84; Cu 1.94 -1.93 -0.38; Ta 0.45 -2.13 1.85; Cu 0.37 -1.20 -2.61; Cu -0.88 2.65 -0.84; Cu 1.57 2.43 -0.57; Ta -0.89 2.28 1.71; Cu -0.90 1.05 -2.76; Cu 3.04 0.37 -0.42; Cu 1.64 1.01 -2.65; Cu -2.16 -1.16 -2.61; Cu -3.48 -1.79 -0.49; Cu 0.56 -3.96 -0.45; Cu 2.91 -1.14 -2.57; Ta -0.19 0.09 4.12; Cu -3.29 2.59 -0.59; Cu 0.42 3.20 -2.80; Ta 3.70 -1.22 1.79; Cu -0.89 -3.36 -2.57; Ta 2.49 3.18 1.77; Cu -3.43 1.06 -2.72; Ta -2.87 -3.01 1.81; Cu 1.65 -3.32 -2.65; Ta -4.12 1.42 1.72; Cu 0.52 4.61 -0.79; Cu -2.14 -4.25 -0.49; Cu -2.17 3.27 -2.75; Cu 4.33 -2.01 -0.63; Cu -0.91 -0.45 -4.71; Ta 2.08 -1.67 4.11; Ta 0.82 2.72 4.04; Cu 1.60 -0.45 -4.67; Ta -1.20 -2.54 4.11; Cu 2.89 3.20 -2.67; Ta -2.46 1.83 4.04; Ta -0.60 -4.72 1.78; Cu 0.38 1.75 -4.78; Ta 0.14 4.90 1.72; Ta 3.11 0.97 4.15; Cu 0.34 -2.64 -4.69; Cu -3.42 -3.34 -2.56; Ta -3.49 -0.79 4.10; Cu 2.89 4.65 -0.62; Cu -2.16 1.78 -4.79; Cu -2.19 -2.63 -4.66; Cu 2.89 1.76 -4.71; Cu -3.43 -0.43 -4.73; Cu 2.88 -2.61 -4.73; Ta -1.45 4.45 4.05; Cu 4.13 -0.43 -4.68; Cu -0.89 3.97 -4.77; Cu 1.68 5.42 -2.78; Cu 1.66 3.96 -4.80; Cu -2.14 -5.52 -2.69; Ta 1.45 0.54 6.43; Ta -1.82 -0.35 6.41; Ta 0.45 -2.09 6.42; Cu 0.34 0.29 -6.79; Cu -0.92 -4.79 -4.74; Ta -0.82 2.28 6.36; Cu -4.68 1.78 -4.78; Ta 1.83 5.35 4.03; Ta -2.21 -5.17 4.08; Cu -0.94 -1.90 -6.75; Cu -2.18 0.31 -6.80; Cu 1.58 -1.90 -6.75; Cu 2.84 0.29 -6.74; Cu -0.90 2.50 -6.83; Cu 1.62 2.50 -6.83; Ta 3.73 -1.23 6.40; Ta 2.47 3.16 6.38; Ta -2.83 -2.98 6.44; Ta -4.09 1.41 6.35; Cu -3.46 -1.88 -6.76; Cu 0.34 -4.08 -6.78; Ta -0.56 -4.72 6.37; Ta 0.20 4.91 6.36; Cu -3.43 2.50 -6.83; Cu 4.13 -1.89 -6.78; Cu -2.21 -4.08 -6.75; Cu 0.36 4.69 -6.81; Cu -4.68 0.32 -6.84; Ta -0.18 0.13 8.73; Cu 0.31 -1.17 -8.81; Cu -0.93 1.05 -8.88; Cu 1.59 1.03 -8.86; Ta 2.12 -1.67 8.68; Ta 0.82 2.76 8.67; Cu -2.21 -1.13 -8.82; Ta -2.47 1.84 8.63; Ta -1.16 -2.55 8.74; Ta 3.10 0.96 8.71; Cu 2.83 -1.18 -8.78; Ta -3.49 -0.79 8.67; Cu -0.96 -3.36 -8.79; Cu 0.34 3.23 -8.90; Cu 1.59 -3.36 -8.82; Cu -3.44 1.05 -8.92; Cu -2.18 3.22 -8.89; Ta -1.42 4.47 8.63; Cu 2.87 3.24 -8.90; Cu -3.50 -3.35 -8.78; Ta 1.85 5.35 8.65; Ta -2.18 -5.19 8.68; Cu 1.61 5.41 -8.87; Cu -2.21 -5.55 -8.83; Cu -0.96 -0.41 -10.87; Cu 1.58 -0.45 -10.86; Cu 0.32 1.76 -10.96; Cu -1.13 2.13 10.85; Cu 0.31 -2.67 -10.82; Cu -2.43 -0.05 10.93; Cu -0.03 -0.21 11.24; Cu 1.04 -2.44 10.94; Cu 2.39 -0.21 11.04; Cu 1.30 1.93 11.06; Cu -2.25 -2.60 -10.77; Cu -2.21 1.79 -11.04; Cu 2.86 1.79 -10.92; Cu 2.82 -2.64 -10.87; Cu -3.46 -0.38 -11.00; Cu -1.40 -2.29 11.25; Cu 0.05 4.33 10.87; Cu -0.96 3.95 -10.97; Cu -3.94 1.96 10.87; Cu 1.57 3.94 -10.98; Cu 3.70 -2.23 10.95; Cu -0.25 -4.61 10.85; Cu 3.77 2.10 11.03; Cu -0.97 -4.85 -10.87; Cu 2.51 4.14 10.93; Cu -4.77 1.75 -10.96; Cu 4.87 -0.04 11.09; Cu -3.52 -4.81 -10.78"}, "run_times": ["relaxations with the learned potential PET-MAD, which propose the guest's sites, 3 runs (108 to 138 atoms): 103 to 259 s each on 16 vCPUs (AMD EPYC).", "r²SCAN relaxation, 13 runs (108 to 138 atoms): 82 to 1,429 s each on 8 vCPUs (AMD EPYC, Intel Xeon).", "r²SCAN single point, with a search for lower electronic states, in the DFT code (108 atoms): 354 s on 16 vCPUs (AMD EPYC).", "r²SCAN single point, with a search for lower electronic states, in the DFT code, 2 runs (108 to 138 atoms): 31 to 59 s each on one H200.", "PBEsol stresses of the perfect crystal, for its lattice, in the DFT code (1 atoms): 4 s on 16 vCPUs (AMD EPYC).", "PBEsol single point, with a search for lower electronic states, in the DFT code, 2 runs (108 atoms): 319 to 422 s each on 8 vCPUs (AMD EPYC).", "RPBE stresses of the perfect crystal, for its lattice, in the DFT code (1 atoms): 5 s on 16 vCPUs (AMD EPYC).", "RPBE single point, with a search for lower electronic states, in the DFT code, 2 runs (108 atoms): 466 to 794 s each on 8 vCPUs (AMD EPYC, Intel Xeon).", "r²SCAN single point, with a search for lower electronic states, in the DFT code, 11 runs (138 to 139 atoms): 59 to 100 s each on one H100.", "PBEsol single point, with a search for lower electronic states, in the DFT code, 6 runs (138 to 139 atoms): 29 to 41 s each on one H100.", "RPBE single point, with a search for lower electronic states, in the DFT code, 5 runs (138 to 139 atoms): 28 to 49 s each on one H100.", "r²SCAN relaxation (138 atoms): 17 s on one H200.", "r²SCAN relaxation, 5 runs (138 to 139 atoms): 14 to 27 s each on one H100.", "RPBE single point, with a search for lower electronic states, in the DFT code (138 atoms): 44 s on one H200."]}